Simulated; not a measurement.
{"formula": "Al2O3", "space_group": "Pna2_1", "property": "surface energy and band edges", "of": {"face": "(1 1 0)", "termination": "AlO (out of Al5O8), with Al4O7 (out of Al5O8) at 1.38 Å and Al6O8 at 2.75 Å beneath it as cut"}, "method": {"name": "r²SCAN on a slab, with HSE06 for the band edges that are marked so", "program": "dft", "known_error": "In our tests on ten faces, ionisation energies were on average 0.4 eV off in HSE06 and 0.8 in r²SCAN, and up to 1.1 and 1.7 too low (MgO), and seven faces' affinities 0.3 and 0.4 eV off on average, and up to 0.9 and 1.2; the surface energy is untested."}, "notes": ["The band edges are the crystal's own, and leave out the face's states in the gap.", "The cut isn't flat, but goes round some atoms.", "The cut breaks 23.3 Al–O (1.74 to 2.19 Å) bonds per nm², for the two new faces together.", "The slab is bare and stoichiometric. A learned potential (PET-OMat) chose its cut and starting positions, from which r²SCAN relaxed it, with its middle held. A reconstruction may have been missed.", "The remaining notes are on the crystal's structure and ground state.", "A real form can lie above another if it is made at high pressure or temperature. DFT can also misrank two forms, as r²SCAN puts rutile above anatase, and hcp Co above bcc.", "The gap in r²SCAN is typically 20 to 30% too narrow, by our tests."], "caution": "Some of these results are doubtful; see the notes after them.", "values": {"surface_energy_J_per_m2": 1.99, "ionisation_energy_eV": 7.26, "electron_affinity_eV": 1.27, "ionisation_energy_hse06_eV": 8.06, "electron_affinity_hse06_eV": 1.05, "gap_at_face_eV": 4.19, "filled_surface_states_above_valence_top_eV": 0.37, "empty_surface_states_below_conduction_bottom_eV": 1.43, "tensile_surface_stress_averaged_over_directions_N_per_m": 0.6, "outer_atoms_move_out_from_slab_middle_A": {"Al": -0.2, "O": 0.07}}, "measured": ["Measured on Al2O3 (amorphous): electron affinity 3 eV.", "Measured on Al2O3 (phase not stated): electron affinity 1.35 eV.", "Measured on Al2O3 (phase not stated): electron affinity 1.92 eV.", "Measured on Al2O3 (phase not stated): mean surface energy 0.9 J/m².", "Measured on Al2O3 (phase not stated): mean surface energy 0.905 J/m² (face)."], "structure": {"cell": {"a": 4.837, "b": 8.312, "c": 8.937}, "sites": [["Al", "4a", 0.1732, 0.0305, 0], ["Al", "4a", 0.1837, 0.66, 0.0098], ["Al", "4a", 0.1861, 0.346, 0.7881], ["Al", "4a", 0.177, 0.3476, 0.2007], ["O", "4a", 0.0204, 0.8243, 0.1288], ["O", "4a", 0.0216, 0.4881, 0.6353], ["O", "4a", 0.0186, 0.1685, 0.1411], ["O", "4a", 0.1567, 0.6686, 0.3742], ["O", "4a", 0.157, 0.999, 0.4054], ["O", "4a", 0.1567, 0.3388, 0.3997]], "relaxed_in": "r²SCAN", "starting_structure": "a measured one from the Crystallography Open Database", "slab": {"atoms": 200, "thickness_A": 20.9, "surface_cell": {"a": 8.94, "b": 9.62, "gamma": 90.0}}}, "ground_state": {"method": "r²SCAN", "program": "dft", "energy_above_hull_meV_per_atom": 25, "magnetic_order": "none"}, "notes_on_the_results": {"notes": ["Relaxing forms new Al–O bonds of 1.87 Å in place of severed ones.", "It moves O atoms by up to 1.4 Å, so the values are of a face that has rearranged, and may no longer end as it was cut.", "The remaining notes are on the crystal's structure and ground state.", "The crystal lies 25 meV per atom above another structure of this formula, a measured one (COD 2300448) in space group R-3c."]}, "run_times": {"this_property": ["The learned potential PET-OMat, first guess at the structure, which DFT may not use (40 atoms): 8 s on 4 vCPUs (AMD EPYC).", "The learned potential PET-OMat, screening and relaxations of candidate slabs, 5 runs: from 1.9 min (at most 128 atoms, 1 face) to 7.2 min (at most 200 atoms, 4 faces) on 16 vCPUs, summing to 20 min.", "r²SCAN single point, 15 runs: from 17 s (80 atoms, 6 k-points, cell with vacuum) to 4.4 min (120 atoms, 84 k-points, cell with vacuum) on 16 vCPUs (AMD EPYC), summing to 22 min.", "r²SCAN single point, 4 runs (40 atoms): from 15 s (40 k-points) to 24 s (54 k-points) on 4 vCPUs (AMD EPYC), summing to 75 s.", "r²SCAN relaxation in a fixed cell, 7 runs (cell with vacuum): from 30 s (80 atoms, 8 k-points, 5 steps) to 4.0 min (120 atoms, 40 k-points, 8 steps) on 16 vCPUs (AMD EPYC), summing to 9.0 min.", "r²SCAN single point with band energies, 2 runs (cell with vacuum): 1.7 min (120 atoms, 15 k-points, bands at 22 k-points) and 3.1 min (200 atoms, 9 k-points, bands at 14 k-points) on 16 vCPUs (AMD EPYC).", "r²SCAN single point with band energies, 2 runs (40 atoms, bands at 1 k-point): 13 s (16 k-points) and 20 s (45 k-points) on 4 vCPUs (AMD EPYC).", "HSE06 single point (40 atoms, 16 k-points): 23 s on 16 vCPUs (AMD EPYC).", "HSE06 single point, 2 runs (80 atoms, cell with vacuum): 10 min (6 k-points) and 31 min (15 k-points) on 16 vCPUs.", "HSE06 single point (120 atoms, 4 k-points, cell with vacuum): 76 min on 32 vCPUs (AMD EPYC).", "Together these used 66 vCPU-hours.", "These runs were for 4 cuts of its faces together."]}}